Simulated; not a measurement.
{"step": "SiH2Cl* → SiH2* + Cl*", "face": "TiSi(210)", "about": "Part of a network of reactions for the thermal atomic layer deposition of TiSi on itself. The slab was cut from the crystal at rev-vdW-DF2's lattice (a = 6.520, b = 3.632, c = 4.994 Å), and is 8.2 Å thick, with its lowest 56% of atoms held and Si outermost. In rev-vdW-DF2 it had the lowest surface energy of 38 endings of 9 low-index faces that aren't polar, each in its smallest cell, at chemical potentials midway between those of the film's equilibria with its two neighbouring solids. In rev-vdW-DF2's tests of this slab with Cl, CO and an adatom, a finer k-mesh than the energies' moved an energy of adsorption by up to 0.005 eV (0.3%), a wider cell (where the site was the same) by 0.006 eV (0.4%), and more held layers by 0.03 eV (1.6%), where the percentages are of those energies' mean size.", "method": "Plane-wave PAW DFT in our DFT code. rev-vdW-DF2 made the structures and vibrations, from starts that learned potentials proposed, and r²SCAN+rVV10, optB88-vdW and RPBE are single points on those structures. optB88-vdW is close kin to rev-vdW-DF2, so their agreement shows little, and RPBE has no dispersion, so it binds large fragments too weakly. A star marks what is adsorbed. Each fragment is alone in its cell on a clean face, where a film that grows is crowded and rough. Energies are electronic, with no zero-point energy unless they say so. The slab is Ti32Si32, with its lowest 36 atoms held, in a cell of 0.97 nm² by 25 Å, with a dipole correction. Its k-mesh is 2×2 shifted for structures and 3×3 shifted for energies, which are extrapolated from a Gaussian smearing of 0.2 eV. Each energy had a search for lower electronic states. rev-vdW-DF2's also tested for a magnet, and the other methods have spin only where it found one. Wavenumbers are with the slab held still, so by the reduced mass the stretch of a bond to one of its atoms is too low, by up to about half where that atom is much the lighter. Reactants and products are each at their lowest found, and apart, from runs that aren't among those timed here. Atoms count as bonded within 1.22 times the sum of their covalent radii plus 0.1 Å, and hollows of different stacking aren't told apart.", "search": "The learned potential PET-MAD began 18 scans and 40 guesses with the bonds half made, and refined the lowest, which it also tried at 24 other places. Another learned potential climbed from 32 copies of the lowest tops. DFT tried 3 of the lowest paths, and a lower one may exist. Moves between sites and conformers are taken to be faster than the step. One calculator jumped between all these structures, which is the likely cause of any warning on its trajectory's energy.", "known_errors": ["Against 15 barriers of small molecules on Ru, Rh, Ir and NiAl, derived from measurements (three are those of functionals that match molecular beams, one of them RPBE), the mean absolute error was 0.41 eV (46% of the mean size) in rev-vdW-DF2, 0.50 (55%) in r²SCAN+rVV10, 0.35 (39%) in optB88-vdW and 0.16 (18%) in RPBE. On average rev-vdW-DF2 put the 7 from the gas 0.56 eV (77%) too low, the 5 splittings on the surface 0.29 eV (31%) too low and the 3 recombinations 0.28 eV (22%) too high. In rev-vdW-DF2, 29 differences between them of over 0.2 eV (0.87 on average) were 58% off, and 86% had the right sign. So rev-vdW-DF2 missed our pass mark (0.2 eV and 25%, with differences under 50% off and 85% right in sign). RPBE met it. Trends between faces are barely tested. No measured case had a halogen, a precursor or a large ligand, or was on Mo or a silicide.", "A random 162 steps were searched again on PET-MAD alone, about three times as hard and from another seed. In rev-vdW-DF2 its top was over 0.1 eV lower (about 14% of a typical barrier) in 24, and that much higher in 11. Only 10 of the lower ones were converged saddles that lead to the products, and those were at most 0.5 eV lower.", "As a test of the program alone, VASP made r²SCAN+rVV10 single points on the same structures for 1099 steps of smaller fragments without spin. Its barriers differed from our DFT code's by a mean 0.004 eV (0.6% of their mean size), and by at most 0.03."], "outcome": "The top is a saddle that was converged on DFT's forces, with a negative curvature along its mode. DFT relaxations from its two sides gave the structures before and after it. Those could stop at 0.05 eV/Å, so either may be a shelf and no true minimum.", "top_above_the_reactants_eV": {"rev-vdW-DF2": 0.06, "r²SCAN+rVV10": 0.08, "optB88-vdW": 0.05, "RPBE": 0.07, "range": "0.03 eV, of values near zero (0.03 eV without RPBE)"}, "reaction_energy_eV": {"rev-vdW-DF2": -0.14, "r²SCAN+rVV10": -0.16, "optB88-vdW": -0.17, "RPBE": -0.19, "range": "0.05 eV, 30% of their mean size (0.03 eV without RPBE)", "signs": "agree"}, "rates": {"about": "By transition-state theory, at kT/h over the highest in free energy of the top and the two sides, with no tunnelling, diffusion or count of equivalent paths. Where two fragments meet, a constant is per site, and is to be multiplied by both coverages. The adsorbate's atoms vibrate harmonically on a rigid slab, with imaginary modes and those under 50 cm⁻¹ raised to that, which understates the entropy of what is loosely bound.", "°C": [200, 300, 400], "forward": {"rev-vdW-DF2_zero_point_change_to_the_top_eV": -0.02, "rev-vdW-DF2_prefactor_over_the_top_at_300_°C_per_s": "4.8e+12", "log10_rate_constant_per_s": {"rev-vdW-DF2": [12.2, 12.3, 12.4], "r²SCAN+rVV10": [12.0, 12.1, 12.2], "optB88-vdW": [12.3, 12.4, 12.5], "RPBE": [12.1, 12.2, 12.3], "range": [0.3, 0.3, 0.3], "range_without_RPBE": [0.3, 0.3, 0.3]}}, "backward": {"rev-vdW-DF2_zero_point_change_to_the_top_eV": -0.01, "rev-vdW-DF2_prefactor_over_the_top_at_300_°C_per_s": "2.8e+12", "log10_rate_constant_per_s": {"rev-vdW-DF2": [10.4, 10.7, 11.0], "r²SCAN+rVV10": [9.9, 10.4, 10.7], "optB88-vdW": [10.2, 10.6, 10.9], "RPBE": [9.7, 10.2, 10.5], "range": [0.7, 0.5, 0.5], "range_without_RPBE": [0.5, 0.3, 0.3]}}}, "in_rev-vdW-DF2": {"apart": {"SiH2Cl*": "Si to 2 Si and 2 Ti; H to 1 Ti; Cl to 1 Ti", "Cl*": "Cl to 1 Ti", "SiH2*": "Si to 1 Si and 2 Ti; H to 1 Ti"}, "along_the_path": {"before": {"eV_against_the_top_on_the_structures_mesh": -0.06, "parting_Si1–Cl4_Å": 2.31, "bonded": "Si to 2 Si and 2 Ti; H to 1 Ti; Cl to 1 Ti"}, "top": {"eV_against_the_top_on_the_structures_mesh": 0.0, "parting_Si1–Cl4_Å": 2.75, "bonded": "Si to 1 Si and 2 Ti; H to 1 Ti; Cl to 1 Ti"}, "after": {"eV_against_the_top_on_the_structures_mesh": -0.09, "parting_Si1–Cl4_Å": 3.65, "bonded": "Si to 1 Si and 2 Ti; H to 1 Ti; Cl to 1 Ti"}}, "at_the_top": {"bonds_to_the_slab_Å": {"Si1–Ti(s)": [2.44, 2.78], "Si1–Si(s)": [2.63], "H2–Ti(s)": [1.97], "Cl4–Ti(s)": [2.38]}, "own_bonds_Å": {"Si1–H2": 1.6, "Si1–H3": 1.5}, "bader_charge_e": -0.78, "bader_charges_e": {"Si1": 1.11, "H2": -0.65, "H3": -0.6, "Cl4": -0.63}, "work_function_eV": {"clean": 4.59, "with_it": 4.89}, "d_band_centre_of_the_bonded_atoms_when_clean_eV": 1.03, "largest_move_of_a_slab_atom_Å": 0.32, "wavenumbers_cm-1": "98i 82 96 179 237 296 484 541 620 1167 1568 2101", "structure_Å": "Si1 0.00 0.00 1.38; H2 -0.61 -1.48 1.51; H3 0.44 0.14 2.80; Cl4 -2.31 1.29 2.13; Ti(s) 0.39 0.89 -0.86; Ti(s) -0.24 -2.22 -0.28; Si(s) 1.99 -1.01 -0.02; Ti(s) -2.45 2.09 -0.10"}}, "run_times": ["a search for a fragment's poses with the learned potential PET-MAD (68 atoms): 105 s on 16 vCPUs (AMD EPYC).", "a search for a step's saddles with the learned potential PET-MAD (68 atoms): 426 s on 16 vCPUs (Intel Xeon).", "rev-vdW-DF2 search for a saddle and its ends in our DFT code, with the learned potential PET-MAD choosing the steps, 2 runs (68 atoms): 245 to 297 s each on 16 vCPUs (AMD EPYC, Intel Xeon).", "rev-vdW-DF2 relaxation of a slab in our DFT code (64 atoms): 52 s on 16 vCPUs (Intel Xeon).", "rev-vdW-DF2 single point on a slab in our DFT code, with a search for lower electronic states, 3 runs (64 to 68 atoms): 60 to 569 s each on 16 vCPUs (AMD EPYC, Intel Xeon).", "r²SCAN+rVV10 single point on a slab in our DFT code, with a search for lower electronic states, 2 runs (64 to 68 atoms): 105 to 346 s each on 16 vCPUs (AMD EPYC, Intel Xeon).", "optB88-vdW single point on a slab in our DFT code, with a search for lower electronic states, 2 runs (64 to 68 atoms): 72 to 82 s each on 16 vCPUs (Intel Xeon).", "RPBE single point on a slab in our DFT code, with a search for lower electronic states, 2 runs (64 to 68 atoms): 32 s each on 16 vCPUs (AMD EPYC, Intel Xeon).", "searches for saddles and their ends with a learned potential, and not DFT (68 atoms): 22 s on one shared H100.", "rev-vdW-DF2 force constants of an adsorbate by finite differences in our DFT code (68 atoms): 329 s on 16 vCPUs (AMD EPYC)."]}